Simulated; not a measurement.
{"formula": "CaF2", "space_group": "Pnma", "property": "point defect", "of": {"defect": "F vacancy", "site": ["F", "4c", 0.479, 0.25, 0.8355]}, "method": {"name": "HSE06 supercell at one k-point, with the atoms held where r²SCAN left them after a search in PBEsol, and corrected for its size", "program": "VASP 6.6.1, with our DFT code for the band gap and the permittivities, and pydefect 0.10.1 for the correction", "known_error": "Seven anion vacancies' levels were 0.5 eV from measured ones on average."}, "notes": ["The remaining notes are on the crystal's structure and ground state.", "A real form can lie above another if it is made at high pressure or temperature. DFT can also misrank two forms, as r²SCAN puts rutile above anatase, and hcp Co above bcc.", "The gap of a halide in r²SCAN is typically 25 to 35% too narrow, by our tests."], "caution": "Some of these results are doubtful; see the notes after them.", "values": {"host_band_gap_eV": 10.02, "stable_charges": [1, 0, -1], "transition_levels": [{"charges": "+1/0", "above_valence_band_eV": 7.52, "below_conduction_band_eV": 2.5}, {"charges": "0/-1", "above_valence_band_eV": 8.47, "below_conduction_band_eV": 1.55}]}, "structure": {"cell": {"a": 5.927, "b": 3.563, "c": 6.972}, "sites": [["Ca", "4c", 0.2492, 0.25, 0.111], ["F", "4c", 0.3573, 0.25, 0.426], ["F", "4c", 0.479, 0.25, 0.8355]], "relaxed_in": "r²SCAN", "starting_structure": "a calculated one from the Materials Project"}, "ground_state": {"method": "r²SCAN", "program": "our DFT code", "energy_above_hull_meV_per_atom": 35, "magnetic_order": "none"}, "notes_on_the_results": {"notes": ["Charges from +1 to −1 were calculated, in a supercell of 72 atoms whose images lie 9.8 Å apart. There, at one mean-value k-point, away from Γ, VASP relaxed seven defect structures with PBEsol, and then, with r²SCAN, the best at each charge that the defect held. A relaxation stops, often at its first step in the second functional, once it is predicted to gain under 4 meV more in the first or 8 meV in the second, and that gain is counted. One that runs out of steps may have up to 50 meV left. The size correction (after Kumagai and Oba) uses a static permittivity of 10.0 to 11.6 by axis. Of two sites it is on the one that is lowest at a charge of +1, by 0.06 eV in PBEsol. Its other charges were started only there, and on another site its levels may differ.", "VASP then ran HSE06 on three of the defect's structures and on the perfect cell, with the atoms held. Those are the states that were stable in r²SCAN or might become so, and the hybrid hasn't tested any other charge. The valence-band top is the perfect cell's highest level, moved by r²SCAN's step from its k-point to the true top, and the gap of 10.0 eV is HSE06's by our DFT code.", "As the Fermi level rises through the gap, the defect's charge goes from +1 to 0, then −1. (+1/0) lies 7.52 eV above the valence-band top and 2.50 eV below the conduction-band bottom. (0/−1) lies 8.47 eV above the valence-band top and 1.55 eV below the conduction-band bottom.", "Counting from the valence-band top, the study from r²SCAN's energies, in the same gap, has (+1/0) at 7.39 eV; (0/−1) at 8.43 eV.", "At a charge of +1, its 5 nearest Ca (at first 2.35 to 2.73 Å away) move about 0.2 Å outwards, and its 5 nearest F (at first 2.73 to 2.79 Å away) move about 0.2 Å inwards. At a charge of 0, with one unpaired electron and 69% of the atoms' spin on five Ca, its 5 nearest Ca (at first 2.35 to 2.73 Å away) move about 0.05 Å outwards, and its 5 nearest F (at first 2.73 to 2.79 Å away) move by under 0.05 Å on average. At a charge of −1, its 5 nearest Ca (at first 2.35 to 2.73 Å away) move about 0.05 Å inwards, and its 5 nearest F (at first 2.73 to 2.79 Å away) move about 0.1 Å outwards.", "HSE06 often makes so wide a gap too narrow, by a few tenths of an eV or, in the widest, by over 2 eV, so levels may lie further from one edge or both than is given, and one just inside the true gap may be missed.", "The remaining notes are on the crystal's structure and ground state.", "The crystal lies 35 meV per atom above another structure of this formula, a measured one (COD 2300449) in space group Fm-3m."]}, "run_times": {"this_property": ["Our DFT code, r²SCAN single point (12 atoms, 60 k-points): 6 s on 4 vCPUs (AMD EPYC).", "Our DFT code, HSE06 single point (12 atoms, 32 k-points): 14 s on 16 vCPUs (AMD EPYC).", "Our DFT code, r²SCAN single point with band energies (12 atoms, 160 k-points, bands at 4 k-points): 9 s on 4 vCPUs (AMD EPYC).", "Our DFT code, r²SCAN DFPT Γ-point phonons, permittivity and Born charges with their ground state (12 atoms, 60 k-points, further k-points of its own for the field's response): 15 s on 16 vCPUs (AMD EPYC).", "pydefect, finite-size charge corrections, 8 runs: 2 s each on 4 vCPUs, summing to 16 s.", "Its runs, timed or not, include those on the perfect crystal, and the semilocal search for the defect's structures."]}}